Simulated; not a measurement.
{"formula": "La2RuGe2", "space_group": "C2/m", "property": "magnetic ground state among collinear orders", "method": {"name": "r²SCAN", "program": "dft", "known_error": "On metals with no moment on V to Ni or in an f shell in our tests, it told rightly whether a magnet has a net moment or is an antiferromagnet in 4 of 7, gave moments to 7 of 18 that have no magnetic order, and made weak magnets' moments several times too large. Its competing phases and elements may have used any of our builds. Put on one zero, their energies agreed within 0.13 meV per atom in nine of ten, but about one magnetic run in fifty ended in another state."}, "notes": ["The moments are spins alone, and a site's is that within a sphere whose radius is about 0.4 of its atom's shortest bond.", "A label such as La2 counts that element's sites, in the structure's order.", "The polarisation is averaged over about 0.1 eV.", "r²SCAN can give a metal moments that are too large, or that the real one lacks, and can choose the wrong order."], "caution": "Some of these results are doubtful; see the notes after them.", "values": {"magnetic_order": "ferromagnetic", "kind_of_order_is_decided_in_this_method": false, "net_moment_μB_per_formula_unit": 0.43, "magnetisation_T": 0.042, "site_moments_μB": {"La2": 0.13, "Ru": -0.04}, "spin_polarisation_at_fermi_level_percent": 16, "list_of_orders": [{"order": "parallel spins", "energy_meV_per_magnetic_atom": 0}, {"order": "no moments", "energy_meV_per_magnetic_atom": 29}]}, "structure": {"cell": {"a": 11.57, "b": 4.388, "c": 10.857, "beta": 120.26}, "sites": [["La", "4i", 0.0012, 0, 0.1706], ["La", "4i", 0.1836, 0, 0.6005], ["Ru", "4i", 0.2791, 0, 0.1196], ["Ge", "4i", 0.3314, 0, 0.9249], ["Ge", "4i", 0.5042, 0, 0.6333]], "relaxed_in": "r²SCAN", "starting_structure": "a calculated one, made by putting other elements into a structure from the Materials Project or the Crystallography Open Database and relaxing it with the learned potential PET-OMat"}, "ground_state": {"method": "r²SCAN", "program": "dft", "energy_above_hull_meV_per_atom": 61}, "notes_on_the_results": {"notes": ["By their coarse meshes of k-points, the list's energies can be several meV off.", "The magnetic order is undecided, since a rougher run with opposed spins, which are slight within the atomic spheres, ended near or below parallel spins and wasn't followed up. The values are for the lowest of the other states.", "No state is clearly lower than this one, of those found from seven collinear starts. The list's distances and energies, per magnetic atom, are from rougher runs with fewer k-points, on the structure relaxed from parallel spins. With the two compared states relaxed and with the full k-points, the best other state lies 15.9 meV per magnetic atom higher. Most of the moment lies outside the spheres of the atoms that count as magnetic, so these energies aren't couplings between those atoms' spins. One rougher run, whose opposed spins are slight within the atomic spheres, ended 0.1 meV per magnetic atom below parallel spins, and isn't counted among the other states. So parallel spins may lead by less or not at all. The atoms that count as magnetic here are half of the La."]}}